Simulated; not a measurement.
{"subject": "2H-WSe₂ with F on 2.08% of the Se sites (6.7×10²⁰ cm⁻³)", "series": ["Dopants on 2.08% of the Se sites of 2H-WSe₂ (6.7×10²⁰ cm⁻³)", "F on Se in 2H-WSe₂"], "host": {"name": "2H-WSe₂", "space_group": "P6_3/mmc", "conventional_vectors_ang": {"a": [3.3, 0.0, 0.0], "b": [-1.65, 2.858, 0.0], "c": [0.0, 0.0, 13.151]}, "about": "Its lattice was relaxed beforehand in our DFT code, with r²SCAN+rVV10. It's the bulk layered crystal, and not a monolayer. Where the cell has several layers, only one holds a dopant.", "conduction_edge_at": "0.54 of the way from Γ to K", "valence_edge_at": "Γ"}, "cell": {"about": "One neutral dopant in a periodic cell with the undoped lattice, so the dopants form an ordered array, all of them substitutional, with no pairs, clusters or compensating defects. It doesn't show whether so much can be dissolved, or how much of it would be active in a real sample. In particular, one neutral dopant can't form a negative DX centre by taking another's electron.", "formula": "W24Se47F", "nearest_dopants_apart_ang": 11.4, "vectors_ang": [[-9.9, -5.716, 0.0], [-9.9, 5.716, 0.0], [0.0, 0.0, -13.151]]}, "structure": {"method": "r²SCAN+rVV10 in VASP 6.6.1 (our patched build), on a k-mesh of 3×3×3, through Γ, with our own optimiser. PBEsol first relaxed 6 starts with no symmetry in a cell of 72 atoms: the dopant on its site, with its neighbours moved out or in, with a bond broken in either of two ways, and shaken. r²SCAN+rVV10 then relaxed the lowest few there, each with the symmetry that it nearly had, and the best once more with no symmetry and a bond stretched. A form with less symmetry is taken only if it's lower by about 0.03 eV. In r²SCAN+rVV10, a dopant whose valence differs from the replaced atom's began with a moment, and unless one is given lost it, or was lower without it. A hybrid's own relaxation, which wasn't run, might trap a carrier that this leaves free.", "site": "Se site, beside 3 W", "point_group": "m", "keeps_the_site's_symmetry": false, "dopant's_move_ang": 0.49, "bonds_ang": ["W 2.169", "W 2.169", "W 2.774"], "moment_bohr_magnetons": 1.0, "the_replaced_atom's_bonds_ang": ["W 2.533", "W 2.533", "W 2.533"], "atoms_near_the_dopant_ang": ["F 0.000 0.000 0.000", "W -1.326 -1.090 1.326", "W 0.281 1.694 1.326", "W 2.042 -1.179 1.462", "Se -2.977 -0.176 -0.352", "Se -1.336 2.666 -0.352", "Se 0.333 -0.192 3.001", "Se -1.310 -2.986 -0.348", "Se 1.931 2.627 -0.348", "Se 1.949 -2.975 -0.314", "Se 3.551 -0.201 -0.314", "W -2.973 1.717 1.327", "Se -1.345 -1.123 -3.578", "Se 0.300 1.726 -3.578", "W 0.317 -3.961 1.331", "W 3.589 1.706 1.331"], "other_forms": [{"energy_over_it_eV": 0.24, "site": "Se site, beside 3 W", "point_group": "3m", "keeps_the_site's_symmetry": true, "dopant's_move_ang": 0.34, "bonds_ang": ["W 2.306", "W 2.306", "W 2.306"], "moment_bohr_magnetons": 0.92}], "notes": ["Another site or form lies close, and the other methods might prefer it."]}, "lattice_strain": {"method": "r²SCAN+rVV10 in VASP 6.6.1 (our patched build): the doped cell's stress, less the undoped cell's and corrected for the plane waves' cutoff and the forces left on its atoms, over the host's stiffness. This is the strain that would free the cell, to first order, averaged over the dopant's orientations. It includes the free carriers' own effect. The bands below are at the undoped lattice, and the gap's further change is the undoped host's under this strain, in r²SCAN+rVV10.", "known_error": "Against measured lattices, for 17 dopants in Si, Ge, diamond, GaAs, GaSb and two oxides, the median error in the strain over the dopants' density was 0.25 Å³, or 9%, with every sign right, which passed our check. In those oxides, Nb's in SrTiO₃ was 1% too large, and Sn's in In₂O₃ 37% too small. It has no layered host.", "mean_linear_strain_percent": -0.112, "by_axis_percent": {"across c": -0.17, "along c": 0.002}, "linear_strain_over_the_dopants'_density_ang3": -1.67, "gap's_further_change_eV": 0.002}, "bands": {"method": "Each method is a self-consistent run in VASP 6.6.1 (our patched build) on the structure above, with a Gaussian smearing of 0.08 eV and no spin–orbit coupling. Our own script unfolds its orbitals by projecting them on the host's Bloch states. A doped cell's band edge is where most of the weight of the host's edge state has gone, so the dopant's own states may lie in the gap beyond it. Where the dopant splits degenerate states, an edge or valley is the mean of those that fold onto one k-point of the cell. Changes are from the same cell with no dopant, and an edge's own shift is against the mean potential at the cores of the host's atoms beyond the dopant's neighbours. A share on an atom is that of the weight within all the atoms' spheres. Carriers count as free where over half of their orbital (or 35%, if that gives a whole number of them) lies on the host's few states nearest the edge, or nearly all on its nearest dozen, and the edge itself holds some. Two filled orbitals that share one such state evenly count as one. The plane waves reach 430 eV, with the PAW files F, Se_GW and W_sv. The array folds host states near the conduction edge onto each other, and the dopant's self-consistent potential mixes them. The scattering potential is the root-mean-square matrix element between those that first become nearly level, about 0.01 eV from the edge and 0.64 Å⁻¹ apart, times the cell's volume. Where a second band is nearly level at the same wavevector, the mean includes the element with it too, which may be zero by symmetry. In the Born approximation the rate of scattering between them goes as its square. It isn't a mobility, and says nothing of scattering between other states. It's left out where the dopant mixes them strongly with further levels. Levels are from the doped cell's valence edge, and their ranges are over the k-points that were run. The dopant's own are the states with over a quarter of their weight on it, within the energies that were looked at.", "known_error": "Which of a dopant's carriers are bound, and its own levels, weren't checked against measurements, and one dopant in a cell can't be a mixture of charge states. Mo on 6.25% of In₂O₃'s In sites has no free electrons here in HSE06, though measured Mo-doped films have 2 to 5×10²⁰ cm⁻³. In our tests on F in ZnO and Al in Si, a cutoff of 620 eV with finer grids moved the meta-GGAs' change of gap, Fermi level and mass by at most 1%. For Al in 54 atoms of Si, a finer k-mesh moved HSE06's by 3%, 1% and under 1%. The array's shape matters. For 147 dopants in two shapes of cell, scaled to one concentration, r²SCAN's change of gap differed by a median of 0.012 eV (28% of it), and for one in ten by over 0.04 eV, or more than its own size. ", "r²SCAN, a meta-GGA": {"k_mesh": "3×3×3, through Γ", "spin": "It was started with a moment, and the array's moments are all parallel. An edge's level is the two spins' mean.", "outcome": "It gives no free carriers.", "moment_bohr_magnetons": {"cell": 1.0, "in_the_dopant's_sphere": 0.04, "in_its_neighbours'": 0.73}, "undoped_gap_eV": 1.136, "gap_change_eV": 0.013, "conduction_edge": {"shift_eV": 0.008, "weight_kept_percent": 93, "on_the_dopant_percent": 0.9, "split_in_the_majority_spin_between": [{"shift_eV": -0.001, "weight_percent": 83}, {"shift_eV": 0.194, "weight_percent": 8}], "minority_spin_over_majority_eV": -0.014}, "valence_edge": {"shift_eV": -0.005, "weight_kept_percent": 98, "on_the_dopant_percent": 0.2, "minority_spin_over_majority_eV": 0.015}, "gap_between_the_cell's_filled_and_empty_bands_at_the_k_points_run_eV": 0.682, "next_valleys": [{"band": "conduction", "at": "0.25 of the way from K to H", "from_the_edge_when_undoped_eV": 0.255, "change_eV": -0.016}, {"band": "valence", "at": "K", "from_the_edge_when_undoped_eV": 0.224, "change_eV": 0.009}], "conduction_band_at_the_level_that_one_electron_for_each_dopant_would_reach": {"slope_over_the_undoped_band's": 0.89, "with_only_the_seven_nearest_put_down_to_the_array": 0.89, "with_the_array's_own_slowing": 0.85, "weight_kept_percent": 82, "on_the_dopant_percent": 1.0, "mostly_in_its_shell": "p", "on_the_replaced_atom_when_undoped_percent": 0.5}, "scattering_potential_for_electrons_eV_ang3": 34.0, "impurity_bands_in_the_gap": [{"spin": "majority", "mean_eV": 0.37, "range_eV": [0.32, 0.39], "filled_percent": 100, "on_the_dopant_percent": 6, "on_its_neighbours_percent": 62, "can_hold_electrons": 1}], "energies_looked_at_eV": [-1.2, 2.3], "notes": ["The cell's own gap is narrower than that between these edges, since other states lie between them."]}, "TASK, a meta-GGA made for band gaps": {"k_mesh": "3×3×3, through Γ", "spin": "It was started with a moment, and the array's moments are all parallel. An edge's level is the two spins' mean.", "outcome": "It gives no free carriers.", "moment_bohr_magnetons": {"cell": 1.0, "in_the_dopant's_sphere": 0.04, "in_its_neighbours'": 0.89}, "undoped_gap_eV": 1.395, "gap_change_eV": 0.015, "conduction_edge": {"shift_eV": 0.009, "weight_kept_percent": 92, "on_the_dopant_percent": 0.7, "split_in_the_majority_spin_between": [{"shift_eV": -0.003, "weight_percent": 75}, {"shift_eV": 0.111, "weight_percent": 15}], "minority_spin_over_majority_eV": -0.002}, "valence_edge": {"shift_eV": -0.006, "weight_kept_percent": 98, "on_the_dopant_percent": 0.2, "minority_spin_over_majority_eV": 0.022}, "gap_between_the_cell's_filled_and_empty_bands_at_the_k_points_run_eV": 0.895, "next_valleys": [{"band": "conduction", "at": "0.25 of the way from K to H", "from_the_edge_when_undoped_eV": 0.097, "change_eV": -0.012}, {"band": "valence", "at": "K", "from_the_edge_when_undoped_eV": 0.222, "change_eV": 0.01}], "impurity_bands_in_the_gap": [{"spin": "majority", "mean_eV": 0.37, "range_eV": [0.34, 0.39], "filled_percent": 100, "on_the_dopant_percent": 6, "on_its_neighbours_percent": 63, "can_hold_electrons": 1}], "energies_looked_at_eV": [-1.1, 2.6], "notes": ["The cell's own gap is narrower than that between these edges, since other states lie between them."]}, "LAK, a meta-GGA made for gaps and bonding": {"k_mesh": "3×3×3, through Γ", "spin": "It was started with a moment, and the array's moments are all parallel. An edge's level is the two spins' mean.", "outcome": "It gives no free carriers.", "moment_bohr_magnetons": {"cell": 1.0, "in_the_dopant's_sphere": 0.05, "in_its_neighbours'": 0.83}, "undoped_gap_eV": 1.201, "gap_change_eV": 0.015, "conduction_edge": {"shift_eV": 0.008, "weight_kept_percent": 94, "on_the_dopant_percent": 0.7, "split_in_the_majority_spin_between": [{"shift_eV": -0.006, "weight_percent": 81}, {"shift_eV": 0.177, "weight_percent": 7}], "minority_spin_over_majority_eV": -0.012}, "valence_edge": {"shift_eV": -0.007, "weight_kept_percent": 98, "on_the_dopant_percent": 0.2, "minority_spin_over_majority_eV": 0.019}, "gap_between_the_cell's_filled_and_empty_bands_at_the_k_points_run_eV": 0.922, "next_valleys": [{"band": "conduction", "at": "0.25 of the way from K to H", "from_the_edge_when_undoped_eV": 0.263, "change_eV": -0.016}, {"band": "valence", "at": "K", "from_the_edge_when_undoped_eV": 0.222, "change_eV": 0.008}], "scattering_potential_for_electrons_eV_ang3": 33.0, "impurity_bands_in_the_gap": [{"spin": "majority", "mean_eV": 0.21, "range_eV": [0.16, 0.23], "filled_percent": 100, "on_the_dopant_percent": 6, "on_its_neighbours_percent": 60, "can_hold_electrons": 1}], "energies_looked_at_eV": [-1.1, 2.4], "notes": ["The cell's own gap is narrower than that between these edges, since other states lie between them."]}, "no_result": {"HSE06": "It wasn't run in this cell."}, "agreement": "The methods agree on the number of free carriers. At the undoped lattice the gap widens in r²SCAN, TASK and LAK."}, "run_times": ["PBEsol relaxation of a doped cell in VASP, 6 runs (72 atoms): 319 to 642 s each on 16 vCPUs (AMD EPYC, Intel Xeon).", "r²SCAN+rVV10 relaxation of a doped cell in VASP, 3 runs (72 atoms): 1,453 to 5,590 s each on 32 vCPUs (AMD EPYC).", "r²SCAN bands of the doped cell in VASP (72 atoms): 1,771 s on 32 vCPUs (AMD EPYC).", "r²SCAN bands of the undoped cell in VASP (72 atoms): 849 s on 32 vCPUs (AMD EPYC).", "TASK bands of the doped cell in VASP (72 atoms): 1,476 s on 32 vCPUs (AMD EPYC).", "TASK bands of the undoped cell in VASP (72 atoms): 707 s on 32 vCPUs (Intel Xeon).", "LAK bands of the doped cell in VASP (72 atoms): 1,879 s on 32 vCPUs (AMD EPYC).", "LAK bands of the undoped cell in VASP (72 atoms): 749 s on 32 vCPUs (Intel Xeon).", "r²SCAN+rVV10 stress of the doped cell in VASP (72 atoms): 3,464 s on 32 vCPUs (AMD EPYC).", "r²SCAN+rVV10 stress of the undoped cell in VASP (72 atoms): 529 s on 32 vCPUs (Intel Xeon)."]}